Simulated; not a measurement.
{"formula": "Ag4CdSi2S7", "space_group": "Cc", "property": "Seebeck coefficient against doping and temperature", "of": {"carriers": "electrons"}, "method": {"name": "Boltzmann equation at a constant relaxation time, on HSE06's bands with spin–orbit coupling, as our own script fitted them to its levels and r²SCAN's", "program": "The DFT code and BoltzTraP2 26.3.1", "known_error": "In our only tests with gaps over 1 eV in r²SCAN, on three oxides and TiCoSb, whose gaps reach 2.2 eV, it fell short of all 14 measured coefficients, typically by a third. Our checks add no k-points between the lines that a note describes, so a value can occasionally be off by several times what they show, above all where many bands cross near an edge, as in a supercell."}, "notes": ["Each mass is that of one parabolic band with as many electrons and the same conductivity or Seebeck coefficient.", "The values without an axis are for grains of all orientations side by side. In so low a symmetry the axes are the conductivity's principal ones, which are found anew at each doping and temperature.", "While one sign of carrier conducts, the coefficient depends on how the relaxation time changes with energy, and not on its length. The second set of values has scattering in proportion to the density of states, which in doped crystals missed measurements by more, nearly always falling short, and sometimes had the wrong sign.", "The highest power factor is sought among the dopings of 10¹⁷ to 10²¹ per cm³ that give the coefficient the carriers' own sign, and leave the Fermi level within 0.5 eV of the gap.", "Doping only moves the Fermi level in the static crystal's bands, which is crude at 10²¹ per cm³. Phonon drag and polarons are left out, and whether the crystal can be so doped or so heated isn't calculated.", "The remaining notes are on the crystal's structure and ground state.", "r²SCAN puts Cu's and Ag's filled d levels too high, so such a compound's gap is typically 0.6 to 1.1 eV too narrow, and can close."], "caution": "Some of these results are doubtful; see the notes after them.", "values": {"net_doping_per_cm3": [1e+18, 1e+19, 1e+20, 1e+21], "seebeck_coefficient_microvolt_per_K": {"300 K": [-312, -135, -36, null], "600 K": [-403, -213, -71, null], "900 K": [-457, -264, -102, null]}, "seebeck_coefficient_with_scattering_by_density_of_states_microvolt_per_K": {"300 K": [-266, -97, -16, null], "600 K": [-351, -164, -34, null], "900 K": [-402, -209, -54, null]}, "seebeck_coefficient_by_axis_microvolt_per_K": {"best conducting": {"300 K": [-312, -135, -36, null], "600 K": [-403, -213, -72, null], "900 K": [-458, -264, -103, null]}, "second": {"300 K": [-312, -135, -36, null], "600 K": [-403, -213, -71, null], "900 K": [-457, -264, -102, null]}, "third": {"300 K": [-312, -135, -36, null], "600 K": [-402, -212, -70, null], "900 K": [-457, -263, -101, null]}}, "conductivity_over_relaxation_time_1e18_per_ohm_m_s": {"300 K": [0.11, 1.1, 9.2, null], "600 K": [0.11, 1.0, 9.0, null], "900 K": [0.1, 0.99, 8.6, null]}, "conductivity_over_relaxation_time_by_axis_1e18_per_ohm_m_s": {"best conducting": {"300 K": [0.14, 1.3, 11, null], "600 K": [0.13, 1.3, 11, null], "900 K": [0.12, 1.2, 11, null]}, "second": {"300 K": [0.1, 1.0, 8.5, null], "600 K": [0.099, 0.97, 8.3, null], "900 K": [0.093, 0.92, 8.0, null]}, "third": {"300 K": [0.098, 0.95, 7.9, null], "600 K": [0.092, 0.91, 7.7, null], "900 K": [0.087, 0.85, 7.4, null]}}, "fermi_level_above_the_conduction_band_bottom_eV": {"300 K": [-0.02, 0.06, 0.29, null], "600 K": [-0.11, 0.02, 0.28, null], "900 K": [-0.22, -0.03, 0.26, null]}, "conductivity_mass_in_electron_masses": {"300 K": [0.25, 0.26, 0.31, null], "600 K": [0.26, 0.27, 0.31, null], "900 K": [0.28, 0.28, 0.33, null]}, "seebeck_mass_in_electron_masses": {"300 K": [0.24, 0.24, 0.26, null], "600 K": [0.25, 0.25, 0.26, null], "900 K": [0.25, 0.25, 0.26, null]}, "highest_power_factor_over_relaxation_time_1e10_W_per_m_K2_s": {"300 K": 2.0, "600 K": 5.4, "900 K": 9.5}, "doping_at_that_power_factor_per_cm3": {"300 K": 1e+19, "600 K": 3e+19, "900 K": 5e+19}, "seebeck_coefficient_at_that_power_factor_microvolt_per_K": {"300 K": -132, "600 K": -138, "900 K": -141}, "gap_of_these_bands_eV": 2.37}, "structure": {"cell": {"a": 17.219, "b": 6.712, "c": 10.566, "beta": 93.35}, "sites": [["Ag", "4a", 0, 0.1034, 0], ["Ag", "4a", 0.0675, 0.2875, 0.3618], ["Ag", "4a", 0.219, 0.3033, 0.077], ["Ag", "4a", 0.2705, 0.1688, 0.46], ["Cd", "4a", 0.426, 0.1659, 0.1719], ["Si", "4a", 0.1362, 0.1856, 0.7157], ["Si", "4a", 0.3457, 0.3276, 0.7883], ["S", "4a", 0.0475, 0.3237, 0.8185], ["S", "4a", 0.1088, 0.1121, 0.1717], ["S", "4a", 0.1591, 0.3472, 0.5535], ["S", "4a", 0.2416, 0.1769, 0.8528], ["S", "4a", 0.3173, 0.3661, 0.2633], ["S", "4a", 0.3861, 0.1952, 0.6218], ["S", "4a", 0.4312, 0.2795, 0.9381]], "relaxed_in": "r²SCAN", "starting_structure": "a guess, made by putting other elements into another crystal's structure, and relaxing or resizing it with learned potentials"}, "ground_state": {"method": "r²SCAN", "program": "dft", "energy_above_hull_meV_per_atom": 5, "magnetic_order": "none"}, "notes_on_the_results": {"notes": ["The bands are r²SCAN's, corrected by a fit to HSE06's own levels at 34 k-points. Near the edges the fit misses a point that is left out of it by about 2 meV, on average.", "The bands have a gap of 2.37 eV, against a gap of 1.71 eV in r²SCAN with spin–orbit coupling.", "Within 0.3 eV of their bottom, the conduction bands have minima at Γ (one valley).", "The sums count the calculated bands' states within 1.2 eV of the band edges, with BoltzTraP2's limit on the Fermi function's argument (fd._FD_XMAX) set to 60. For the second set, our script finds the mean squared velocity at each energy in bins of 0.005 meV, on up to eight randomly shifted k-meshes.", "BoltzTraP2 interpolated the bands from 452 k-points that symmetry leaves distinct, and misses further points near the edges by about 1 meV. The crystal's lattice planes lie up to 10.5 Å apart, so each k-point near a band edge was put on a line of 12 across the zone, at right angles to those planes. As a check, the sums were repeated with lines of half as many, and with a Fourier series that is smoother from one line to the next, each time with other random shifts. That changes the given tables of Seebeck coefficients and conductivities by 5% or less, with a coefficient's size taken as at least 86 μV/K and at most 500.", "A null Seebeck coefficient at one doping is where the Fermi level would lie over 0.5 eV beyond the gap, which wasn't calculated."]}, "run_times": {"this_property": ["r²SCAN+SOC single point with band energies, 6 runs (28 atoms, 24 k-points): from 60 s (bands at 4 k-points) to 4.5 min (bands at 56 k-points) on 16 vCPUs, summing to 15 min.", "Gaussian-process model of a hybrid's correction to the bands, 3 runs: 1 to 2 s each on 4 vCPUs (AMD EPYC), summing to 4 s.", "HSE06+SOC single point with band energies, 5 runs (28 atoms, 9 k-points, bands at 6 k-points, light settings): 6.3 to 9.0 min each on 32 vCPUs (Intel Xeon), summing to 38 min.", "r²SCAN+SOC single point with band energies, 6 runs (28 atoms, 24 k-points): from 3.1 min to 12 min (both of those: bands at 51 k-points) on 16 vCPUs (Intel Xeon), summing to 36 min.", "BoltzTraP2, band interpolation and Boltzmann transport, 3 runs (28 atoms, 28 bands): from 15 s to 20 s (both of those: 452 irreducible k-points) on 4 vCPUs (AMD EPYC), summing to 53 s.", "BoltzTraP2, band interpolation and search for valleys (28 atoms, 28 bands, 150 irreducible k-points): 2 s on 4 vCPUs (AMD EPYC).", "Together these used 34 vCPU-hours."]}}